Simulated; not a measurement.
{"formula": "CaC2", "space_group": "C2/m", "property": "refractive index and optical absorption", "method": {"name": "r²SCAN by independent particles, moved to HSE06's gap, without excitons, local fields, phonons or spin–orbit coupling", "program": "dft", "known_error": "In our tests on 54 crystals with direct gaps over 1.2 eV, it missed the refractive index measured below the gap by 3% on average, while Abbe numbers were about a quarter too high, and absorption near the edge was often only half the measured."}, "notes": ["Local fields, which are strong in a molecule or a molecular ion, would lower the index most along its bonds, and can halve the birefringence.", "The onsets share the error of HSE06's gap. In our tests on 150 semiconductors to which it gave 1 to 4 eV, HSE06 missed the measured gap by 0.3 eV on average, and was up to about 1 eV too narrow in ionic ones.", "Coordinates of k are in the reciprocal axes of the conventional cell.", "The remaining notes are on the crystal's structure and ground state.", "The gap in r²SCAN is typically 20 to 30% too narrow, by our tests."], "values": {"refractive_index_at_long_wavelengths": 1.93, "electronic_permittivity": 3.72, "refractive_index_at_589_nm": 1.98, "refractive_index_at_589_nm_by_polarisation": {"along b": 1.85, "perpendicular to the ab plane": 2.03, "along a": 2.06}, "birefringence_at_long_wavelengths": 0.188, "birefringence_at_589_nm": 0.214, "abbe_number": 25, "onset_of_direct_absorption_at_1_per_μm_eV": 4.22, "onset_above_band_gap_eV": 0.63, "onset_of_direct_absorption_at_10_per_μm_eV": 4.76, "direct_absorption_at_589_nm_per_μm": 0, "efficiency_of_an_ideal_solar_cell_0.5_μm_thick_by_direct_absorption_percent": 0.0}, "measured": ["Measured on CaC2 (tetragonal, I4/mmm): refractive index 1.75 (at 589 nm, 298 K).", "Measured on CaC2 (tetragonal, I4/mmm): refractive index 1.75 (at 589 nm, single value).", "Measured on CaC2 (I4/mmm): refractive index 1.75.", "Measured on CaC2 (I4/mmm): size of the birefringence 0.05 (at 589 nm).", "Measured on CaC2 (orthorhombic): size of the birefringence 0.05."], "structure": {"cell": {"a": 7.172, "b": 3.824, "c": 7.393, "beta": 107.03}, "sites": [["Ca", "4i", 0.2033, 0, 0.2465], ["C", "4i", 0.0792, 0, 0.5641], ["C", "4i", 0.4516, 0, 0.058]], "relaxed_in": "r²SCAN", "starting_structure": "a calculated one from the Materials Project"}, "ground_state": {"method": "r²SCAN", "program": "dft", "energy_above_hull_meV_per_atom": 90, "magnetic_order": "none"}, "notes_on_the_results": {"notes": ["Every transition is moved up by 1.03 eV, which makes the least direct gap 4.14 eV, as in HSE06. The band gap in HSE06 is 3.59 eV, and without phonons nothing is absorbed between the two.", "The transition across r²SCAN's least direct gap, at the zone-boundary point k = (0.5, 0.5, −0.5), is forbidden or nearly so: its Kane energy 2|p|²/m is under 0.01 eV. The first transition at that point whose mean Kane energy is 1 eV or more lies 0.44 eV higher.", "Some polarisation reaches 1 per μm at 4.18 eV, and at 4.27 eV all of them do, a spread of 0.08 eV. The first polarisation lies at 19° from c and the last at 35° from a, 90° apart.", "Up to 11 eV, the mean ε₂, smoothed, has peaks of 5.2 at 6.8 eV and 4.1 at 9.4 eV."]}, "run_times": {"this_property": ["HSE06 single point with band energies (6 atoms, 100 k-points, bands at 5 k-points): 6 s on 16 vCPUs (AMD EPYC).", "r²SCAN single point with independent-particle optics, 2 runs (6 atoms, 192 k-points): 7 s (1 k-point for the optics, 21 empty bands) and 1.8 min (31 empty bands) on 4 vCPUs (AMD EPYC).", "Together these used 9.1 vCPU-minutes."]}}